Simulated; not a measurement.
{"material": "amorphous HfO₂", "defect": "Hf vacancy", "method": "These results are calculated by density functional theory, in the hybrid HSE06 unless a key names another functional. The film is modelled by 6 periodic cells, with no surface, which were chosen from 12 for a low energy and a wide gap. First the learned potential PET-MAD-S 1.6 quenched them from the melt at about 70 K/ps, with springs to keep hot anions from pairing. r²SCAN then aged each by keeping whichever of over 100 local disturbances lowered it, and r²SCAN+rVV10 relaxed it to zero stress. Plain r²SCAN then relaxed its atoms once more. Each site is a random Hf atom of a cell. The film only relaxes about the defect, and isn't melted or annealed with it. The search can move the defect by a bond or more, and to another place at each charge. Our plane-wave PAW DFT code relaxed each charge at fixed volume and spin, first in r²SCAN (500 eV) from distorted starts and from the neighbouring charges' structures, and then in HSE06 (450 eV) from the best of those, at Γ. Spin–orbit coupling and zero-point motion are left out. Charged cells have Kumagai and Oba's correction, and vertical levels that of Gake et al., both in our own code, with the film's dielectric constants from perturbation theory in r²SCAN, at Γ in one to three of its cells.", "known_error": "In our tests, mostly on vacancies, H and main-group guests in oxides and nitrides, a site's thermodynamic level in HSE06 moved by 0.05 eV in VASP at the same structures (root mean square), by 0.2 in a cell four times as large, and by 0.2 with 60% more starts, which moved a mean of six sites by 0.1. Most hardly moved, and a few by 1 eV or more. Those starts moved HSE06's vertical levels by 0.4 eV, and formation energies in both HSE06 and r²SCAN by 0.2, apart from two sites in Si₃N₄. Where we compared them, HSE06's gaps of such cells lay from about 1.5 eV under measured ones (SiO₂ and AlN) to about 1 over (Nb₂O₅), so whether a level near an edge is in a real film's gap isn't settled.", "check_against_measurements": "In HSE06, eleven vertical levels in amorphous oxides were 0.9 eV from measured absorption, photoemission and detrapping energies (root mean square), which misses our bar of 0.6, though an absorption also has the attraction that these leave out. The error in a change was 1.2 eV, against 2.1 for predicting none. HSE06's thermodynamic levels in two silicate glasses failed against redox potentials in melts: under 80% of pairs were in order, and changes were worse than predicting none. A melt compensates each charge and these cells don't, and the errors follow the defect's charge, by about 1 eV for each unit.", "definitions": "A level is the Fermi level at which two relaxed charges are equal in energy, whatever barrier lies between them. A vertical level keeps the atoms of its first charge, and has no attraction between electron and hole. Each method's edges are its own highest filled and lowest empty levels of the same cell with nothing added. They can be tail states, and they and the film's own traps can lie on the miscoordinated atoms that a fast quench leaves. U is the level at which a charge gains an electron less that at which it loses one. It is given only at sites where every carrier is on or beside the defect, so its mean needn't be the difference of the mean levels. A carrier counts as spread if under about half of it lies in a sphere of 15 atoms' volume. So small a cell can't hold a shallow, hydrogen-like state. A state with no unpaired electron is spin-restricted. Each method has its own state of each charge, which is the lowest that it found, except that one with a spread carrier has to be 0.7 eV lower to count, and one with a carrier trapped elsewhere 0.5 eV. Charges that weren't tried can be lower, as the film itself can trap further carriers. A bond is any contact within 0.45 Å of the covalent radii's sum that no third atom bridges at over 80°. Formation energies have the Fermi level at the method's own valence edge, and exchange atoms with hcp Hf. They leave out what the glass itself gained, where undoing the defect shows a gain. An atom's spin or share is that in its Voronoi cell.", "charges_tried": ["−2", "−3", "−4"], "site": "1 of 6", "place_angstrom": [2.83, 9.88, 4.2], "bonds_of_the_Hf_that_was_there_in_r2scan": "O at 2.00, O at 2.02, O at 2.04, O at 2.13, O at 2.22, O at 2.29, O at 2.81 Å", "the_host_cells_atoms_by_number_of_bonds_in_r2scan": {"Hf": {"6": 14, "7": 14, "8": 8}, "O": {"2": 1, "3": 41, "4": 29, "5": 1}}, "structure_before_relaxing_made_from_the_r2scan_host": {"lattice_angstrom": [[10.566, 0.143, -0.157], [0.142, 10.863, -0.103], [-0.16, -0.101, 11.085]], "positions_angstrom": {"Hf1": [1.1, 7.46, 5.82], "Hf2": [1.39, 3.92, 6.67], "Hf3": [3.85, 0.9, 6.82], "Hf4": [7.63, 8.93, 0.02], "Hf5": [0.51, 0.97, 2.54], "Hf6": [5.43, 5.91, 0.82], "Hf7": [6.88, 2.79, 9.57], "Hf8": [0.2, 3.37, 9.79], "Hf9": [7.76, 5.95, 9.0], "Hf10": [4.7, 8.28, 9.58], "Hf11": [6.27, 1.46, 5.02], "Hf12": [2.4, 4.17, 1.29], "Hf13": [4.3, 10.54, 1.34], "Hf14": [9.91, 8.02, 3.05], "Hf15": [9.15, 10.54, 5.29], "Hf16": [3.37, 2.3, 9.87], "Hf17": [4.66, 7.24, 6.59], "Hf18": [7.89, 0.35, 2.36], "Hf19": [9.37, 0.56, 10.02], "Hf20": [6.86, 10.21, 8.13], "Hf21": [10.09, 8.23, 8.78], "Hf22": [8.76, 3.55, 6.16], "Hf23": [6.33, 8.5, 3.11], "Hf24": [0.06, 4.59, 3.46], "Hf25": [2.98, 2.38, 4.25], "Hf26": [1.3, 10.69, 7.79], "Hf27": [5.25, 2.62, 1.64], "Hf28": [8.43, 3.65, 1.19], "Hf29": [0.07, 6.25, 0.44], "Hf30": [7.87, 7.48, 5.91], "Hf31": [2.57, 5.91, 9.0], "Hf32": [5.49, 4.24, 6.86], "Hf33": [1.37, 9.25, 11.39], "Hf34": [6.95, 5.21, 3.91], "Hf35": [3.57, 5.76, 3.68], "O36": [3.37, 9.23, 10.92], "O37": [9.57, 8.49, 5.09], "O38": [4.22, 0.54, 4.81], "O39": [8.63, 4.25, 3.15], "O40": [2.27, 2.12, 6.36], "O41": [9.65, 5.28, 9.69], "O42": [1.65, 5.54, 2.61], "O43": [7.63, 1.1, 8.89], "O44": [7.4, 4.0, 7.93], "O45": [3.64, 5.94, 1.58], "O46": [0.39, 12.24, 8.94], "O47": [6.81, 3.52, 5.24], "O48": [5.11, 5.43, 5.17], "O49": [10.19, 3.73, 7.6], "O50": [8.99, 2.66, 10.37], "O51": [10.46, 3.65, 5.08], "O52": [4.62, 2.68, 5.79], "O53": [3.1, 7.26, 5.18], "O54": [4.35, 1.15, 11.2], "O55": [5.33, 8.9, 7.7], "O56": [0.48, 11.11, 0.58], "O57": [2.15, -0.59, 2.12], "O58": [1.9, 2.61, -0.04], "O59": [2.14, 3.74, 8.69], "O60": [1.23, 8.68, 4.12], "O61": [7.28, 10.46, 4.15], "O62": [7.04, 4.73, 10.56], "O63": [3.84, 1.41, 2.5], "O64": [6.16, 7.8, 1.01], "O65": [2.97, 0.69, 8.67], "O66": [1.38, 2.88, 2.81], "O67": [6.01, 9.84, 10.01], "O68": [10.43, 4.32, 0.96], "O69": [8.49, 10.78, 0.35], "O70": [8.93, 7.05, 7.67], "O71": [0.64, 8.7, 7.35], "O72": [0.51, 8.13, 1.46], "O73": [8.61, 9.6, 9.19], "O74": [5.5, 6.5, 3.01], "O75": [8.98, 7.48, 10.52], "O76": [10.68, 6.4, 4.44], "O77": [6.57, 1.85, 3.04], "O78": [4.28, 3.85, 0.23], "O79": [2.4, 4.37, 4.91], "O80": [1.57, 5.08, 10.73], "O81": [3.95, 5.31, 7.51], "O82": [3.97, 3.81, 2.96], "O83": [7.83, 7.12, 3.82], "O84": [8.25, 5.44, 5.61], "O85": [5.99, 8.08, 5.23], "O86": [9.84, 10.76, 3.3], "O87": [0.06, 11.17, 6.43], "O88": [6.11, -0.6, 1.78], "O89": [9.62, 6.34, 2.04], "O90": [6.39, 6.3, 7.3], "O91": [4.21, 6.37, 10.19], "O92": [3.28, 7.69, 8.19], "O93": [6.61, 7.43, 9.67], "O94": [6.91, 2.36, 0.45], "O95": [5.85, 0.65, 6.95], "O96": [9.22, 1.97, 2.02], "O97": [1.09, 7.4, 10.07], "O98": [8.2, 1.56, 5.74], "O99": [6.47, 4.42, 1.95], "O100": [8.0, 9.49, 6.66], "O101": [0.52, 9.84, 9.56], "O102": [8.29, 8.94, 2.13], "O103": [1.32, 5.94, 7.26], "O104": [1.69, 0.76, 4.18], "O105": [2.78, 10.13, 6.31], "O106": [4.37, 9.18, 3.05], "O107": [5.03, 2.86, 8.65]}}, "gap_in_hse06_ev": 5.63, "gap_in_r2scan_ev": 4.49, "levels": [{"charges": "−2/−3", "above_valence_edge_in_hse06_ev": 2.18, "below_conduction_edge_in_hse06_ev": 3.46, "above_valence_edge_in_r2scan_ev": 1.28}, {"charges": "−3/−4", "above_valence_edge_in_hse06_ev": 1.76, "below_conduction_edge_in_hse06_ev": 3.87, "above_valence_edge_in_r2scan_ev": 0.99}, {"charges": "−2/−4", "above_valence_edge_in_hse06_ev": 1.97, "below_conduction_edge_in_hse06_ev": 3.66, "above_valence_edge_in_r2scan_ev": 1.14}], "vertical_levels": [{"from_charge": "−2", "to_charge": "−3", "above_valence_edge_in_hse06_ev": 6.12, "below_conduction_edge_in_hse06_ev": -0.49, "notes_on_hse06": ["Here it lies within the conduction band."]}, {"from_charge": "−3", "to_charge": "−4", "above_valence_edge_in_hse06_ev": 3.39, "below_conduction_edge_in_hse06_ev": 2.24}, {"from_charge": "−4", "to_charge": "−3", "above_valence_edge_in_hse06_ev": 0.49, "below_conduction_edge_in_hse06_ev": 5.15}], "u_by_charge_in_hse06_ev": {"−3": -0.41}, "states_in_hse06": [{"charge": "−2", "unpaired_electrons": 0, "carriers": "on or beside the defect", "lowest_of_the_charges_tried_at_fermi_levels": "below 1.97 eV", "formation_energy_in_r2scan_ev": 16.64, "correction_included_in_hse06_ev": 1.15, "Hf_atoms_that_moved_over_1.2_angstrom_and_may_have_moved_the_defect": 1, "new_bonds_between_anions": ["O60–O86 at 1.45 Å"], "other_minima": [{"uncorrected_energy_over_this_in_hse06_ev": 1.05, "unpaired_electrons": 2}], "unpaired_electrons_tried_in_either_method": [0, 2], "starts": {"HSE06": 3, "r²SCAN": 23}, "largest_force_ev_per_angstrom": 0.019, "relaxed_positions_of_atoms_that_moved_over_0.15_angstrom": {"Hf1": [1.14, 7.73, 5.86], "Hf2": [1.45, 4.13, 6.66], "Hf3": [3.6, 0.71, 6.39], "Hf5": [0.8, 0.85, 2.67], "Hf6": [5.46, 5.81, 0.68], "Hf7": [6.64, 2.67, 9.72], "Hf9": [7.66, 5.77, 8.97], "Hf11": [6.41, 1.42, 5.15], "Hf13": [4.0, 10.44, 3.01], "Hf15": [9.3, 10.55, 5.57], "Hf16": [3.39, 2.45, 9.63], "Hf18": [7.59, 0.36, 2.29], "Hf23": [6.24, 8.24, 3.0], "Hf24": [0.19, 4.72, 3.54], "Hf25": [3.02, 2.75, 4.18], "Hf28": [8.63, 3.36, 1.43], "Hf35": [3.61, 6.11, 3.49], "O36": [3.23, 9.15, 10.63], "O38": [4.82, 0.02, 4.83], "O39": [8.77, 4.19, 3.29], "O40": [2.33, 2.39, 6.24], "O41": [9.51, 5.25, 9.82], "O42": [1.66, 5.63, 2.47], "O45": [3.65, 6.1, 1.42], "O49": [10.25, 3.84, 7.68], "O50": [8.99, 2.61, 10.52], "O51": [10.48, 3.84, 5.19], "O52": [4.63, 2.56, 5.47], "O54": [4.99, 1.7, 10.61], "O59": [2.1, 3.88, 8.68], "O60": [0.93, 9.08, 4.04], "O61": [7.86, 10.8, 4.16], "O62": [6.77, 4.61, 10.47], "O63": [3.89, 1.55, 2.36], "O65": [2.94, 0.92, 8.45], "O70": [8.75, 7.06, 7.74], "O71": [0.28, 8.94, 7.29], "O74": [5.62, 6.26, 2.83], "O76": [10.84, 6.65, 4.36], "O77": [6.45, 1.88, 3.17], "O79": [2.24, 4.59, 4.74], "O81": [3.66, 5.27, 7.24], "O82": [3.98, 4.02, 2.85], "O86": [10.56, 10.3, 3.65], "O87": [0.21, 11.44, 6.47], "O88": [5.76, -0.64, 2.29], "O90": [6.19, 6.13, 7.34], "O94": [7.16, 2.05, 0.77], "O95": [5.59, 0.74, 7.11], "O96": [9.34, 1.66, 2.4], "O98": [8.23, 1.58, 6.11], "O99": [6.66, 4.3, 1.9], "O103": [1.13, 6.2, 7.26], "O104": [2.37, 0.78, 4.23], "O105": [2.61, 9.99, 6.53], "O106": [4.2, 8.39, 3.12], "O107": [4.97, 3.19, 8.52]}}, {"charge": "−3", "unpaired_electrons": 1, "carriers": "on or beside the defect", "formation_energy_in_r2scan_ev": 17.93, "correction_included_in_hse06_ev": 1.97, "Hf_atoms_that_moved_over_1.2_angstrom_and_may_have_moved_the_defect": 1, "atoms_with_most_spin": [{"atom": "O60", "spin": 0.89, "from_where_the_vacancy_was_made_angstrom": 2.1, "bonds": "Hf at 2.15, Hf at 2.20 Å"}], "other_minima": [{"uncorrected_energy_over_this_in_hse06_ev": 0.59, "unpaired_electrons": 1}], "unpaired_electrons_tried_in_either_method": [1], "starts": {"HSE06": 3, "r²SCAN": 15}, "largest_force_ev_per_angstrom": 0.017, "relaxed_positions_of_atoms_that_moved_over_0.15_angstrom": {"Hf3": [3.68, 0.76, 6.57], "Hf5": [0.66, 0.83, 2.67], "Hf7": [6.63, 2.65, 9.72], "Hf9": [7.67, 5.78, 8.96], "Hf13": [3.96, 10.44, 2.99], "Hf16": [3.39, 2.43, 9.71], "Hf23": [6.25, 8.32, 3.03], "Hf25": [2.97, 2.65, 4.18], "Hf28": [8.57, 3.53, 1.29], "Hf35": [3.63, 6.06, 3.53], "O36": [3.24, 9.13, 10.63], "O38": [4.63, 0.17, 4.83], "O40": [2.3, 2.27, 6.27], "O45": [3.65, 6.09, 1.46], "O52": [4.61, 2.61, 5.56], "O54": [4.96, 1.65, 10.65], "O61": [7.49, 10.6, 4.27], "O62": [6.85, 4.61, 10.51], "O63": [3.92, 1.56, 2.43], "O65": [2.95, 0.87, 8.56], "O71": [0.5, 8.75, 7.37], "O74": [5.64, 6.32, 2.87], "O75": [9.08, 7.58, 10.62], "O79": [2.21, 4.49, 4.8], "O81": [3.76, 5.28, 7.31], "O82": [3.95, 4.0, 2.9], "O87": [0.14, 11.28, 6.48], "O88": [5.76, -0.63, 2.31], "O90": [6.25, 6.15, 7.33], "O94": [7.16, 2.2, 0.65], "O95": [5.69, 0.72, 7.09], "O96": [9.29, 1.89, 2.19], "O98": [8.23, 1.59, 5.93], "O103": [1.19, 6.03, 7.27], "O104": [2.15, 0.77, 4.1], "O105": [2.69, 10.06, 6.55], "O106": [4.21, 8.42, 3.18], "O107": [4.96, 3.14, 8.53]}}, {"charge": "−4", "unpaired_electrons": 0, "lowest_of_the_charges_tried_at_fermi_levels": "above 1.97 eV", "formation_energy_in_r2scan_ev": 18.91, "correction_included_in_hse06_ev": 2.9, "Hf_atoms_that_moved_over_1.2_angstrom_and_may_have_moved_the_defect": 1, "unpaired_electrons_tried_in_either_method": [0], "starts": {"HSE06": 2, "r²SCAN": 9}, "largest_force_ev_per_angstrom": 0.016, "relaxed_positions_of_atoms_that_moved_over_0.15_angstrom": {"Hf1": [1.21, 7.7, 5.73], "Hf3": [3.68, 0.77, 6.56], "Hf5": [0.67, 0.83, 2.67], "Hf7": [6.63, 2.65, 9.72], "Hf9": [7.69, 5.79, 8.96], "Hf13": [3.97, 10.41, 3.0], "Hf16": [3.39, 2.43, 9.7], "Hf23": [6.28, 8.29, 3.03], "Hf24": [0.17, 4.69, 3.55], "Hf25": [2.96, 2.66, 4.18], "Hf28": [8.58, 3.52, 1.28], "Hf35": [3.64, 6.09, 3.53], "O36": [3.28, 9.13, 10.64], "O38": [4.64, 0.14, 4.84], "O40": [2.3, 2.29, 6.28], "O45": [3.65, 6.1, 1.44], "O52": [4.61, 2.6, 5.54], "O54": [4.95, 1.64, 10.65], "O61": [7.49, 10.6, 4.27], "O62": [6.86, 4.62, 10.5], "O63": [3.94, 1.55, 2.46], "O65": [2.94, 0.87, 8.55], "O71": [0.46, 8.81, 7.3], "O74": [5.62, 6.3, 2.85], "O79": [2.21, 4.5, 4.79], "O81": [3.78, 5.27, 7.31], "O82": [3.95, 4.0, 2.89], "O87": [0.13, 11.34, 6.44], "O88": [5.76, -0.65, 2.32], "O90": [6.26, 6.13, 7.35], "O94": [7.15, 2.21, 0.64], "O95": [5.68, 0.73, 7.11], "O96": [9.3, 1.9, 2.17], "O98": [8.22, 1.57, 5.95], "O99": [6.59, 4.32, 1.91], "O104": [2.15, 0.78, 4.11], "O105": [2.68, 10.06, 6.53], "O106": [4.22, 8.4, 3.17], "O107": [4.96, 3.13, 8.53]}}]}